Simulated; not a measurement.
{"formula": "TiRuOsSi", "space_group": "F-43m", "property": "refractive index and optical absorption", "method": {"name": "r²SCAN by independent particles, moved to HSE06's gap, without excitons, local fields, phonons or spin–orbit coupling", "program": "dft"}, "notes": ["The onsets share the error of HSE06's gap. In our tests on 13 compounds of Ru, Rh or Os without moments, to which it gave under 2.3 eV, HSE06's gap was always wider than the measured one, by 0.35 eV on average.", "The remaining notes are on the crystal's structure and ground state.", "In an intermetallic compound, boride, carbide or silicide of a transition metal, the gap in r²SCAN can be too wide as well as too narrow."], "caution": "Some of these results are doubtful; see the notes after them.", "values": {"refractive_index_at_long_wavelengths": 4.38, "electronic_permittivity": 19.2, "refractive_index_at_589_nm": 5.17, "abbe_number": null, "onset_of_direct_absorption_at_1_per_μm_eV": 1.91, "onset_above_band_gap_eV": 1.19, "onset_of_direct_absorption_at_10_per_μm_eV": 2.51, "direct_absorption_at_589_nm_per_μm": 5.2, "efficiency_of_an_ideal_solar_cell_0.5_μm_thick_by_direct_absorption_percent": 6.4}, "structure": {"cell": {"a": 5.983}, "sites": [["Ti", "4a", 0, 0, 0], ["Ru", "4c", 0.25, 0.25, 0.25], ["Os", "4d", 0.75, 0.75, 0.75], ["Si", "4b", 0.5, 0.5, 0.5]], "relaxed_in": "r²SCAN", "starting_structure": "a calculated one from the Open Quantum Materials Database"}, "ground_state": {"method": "r²SCAN", "program": "dft", "energy_above_hull_meV_per_atom": 0, "magnetic_order": "none"}, "notes_on_the_results": {"notes": ["The shift to HSE06's gap, of 0.88 eV, is probably set by d or f levels. It would then be false for the other transitions, and this spectrum far from the real one.", "Every transition is moved up by 0.88 eV, which makes the least direct gap 1.58 eV, as in HSE06. The band gap in HSE06 is 0.73 eV, and without phonons nothing is absorbed between the two.", "The transition across r²SCAN's least direct gap, at X, is forbidden or nearly so: its Kane energy 2|p|²/m is under 0.01 eV. The first transition at that point whose mean Kane energy is 1 eV or more lies 1.49 eV higher.", "Direct absorption that is under 1 per μm, but can still matter in a thick piece, begins at the least direct gap of 1.58 eV.", "Up to 9 eV, the mean ε₂, smoothed by 0.1 eV, has a peak of 38 at 3.6 eV.", "Light of 589 nm lies above the direct gap, so the index there is the real part of a complex one, which we haven't tested and which can change fast with the wavelength. The index rises by 0.5368 from 656 to 486 nm, for an Abbe number of 7.8, which doesn't count, since the crystal absorbs at or near those wavelengths.", "Sunlight (AM1.5G) offers 59.2 mA/cm² above the band gap of 0.73 eV, of which a film 500 nm thick on a mirror, with no reflection at its front, absorbs 16.7 by direct transitions. With only the radiative loss of a perfect absorber with that gap, a film's efficiency would be 6.4%. With so indirect a gap a real film also absorbs with a phonon's help, as silicon does, and could be far more efficient. That is as uncertain as the absorption near the edge.", "The shift exceeds the gap that it corrects, so the strength of the absorption near the edge is uncertain. If p, d or f levels of Os form a band edge, spin–orbit coupling mixes them, which can brighten a weak or forbidden transition, though not one that parity forbids.", "Spin–orbit coupling, which is left out, narrows the least direct gap by 0.05 eV, and may move the onsets by as much."], "on_the_method": {"known_error": "In our test on pyrite, in which so large a shift was set by d levels, this method put the edge of absorption over 1 eV too high."}}, "run_times": {"this_property": ["HSE06 single point with band energies (4 atoms, 7×7×7 k-mesh, bands at 1 k-point): 8 s on 16 vCPUs (AMD EPYC).", "r²SCAN single point with independent-particle optics (4 atoms, 10×10×10 k-mesh, 52 bands, k·p interpolation between the k-points): 19 s on 4 vCPUs (AMD EPYC).", "r²SCAN single point with independent-particle optics (4 atoms, 10×10×10 k-mesh, 1 k-point for the optics, 21 empty bands): 7 s on 4 vCPUs (AMD EPYC).", "Together these used 3.9 vCPU-minutes."]}}